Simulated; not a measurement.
{"fragment": "acac", "formula": "C5H7O2", "abbreviations": {"acac": "acetylacetonate, C5H7O2"}, "face": "Mo(111)", "about": "Part of a network of reactions for the thermal atomic layer deposition of Mo on itself. The slab was cut from the crystal at rev-vdW-DF2's lattice (a = 3.149 Å), and is 9.7 Å thick, with its lowest 50% of atoms held. In rev-vdW-DF2 its surface energy is 8% above that of the lowest face that was tried, (110). In rev-vdW-DF2's tests of this slab with Cl, CO and an adatom, a finer k-mesh than the energies' moved an energy of adsorption by up to 0.03 eV (1.5%), a wider cell (where the site was the same) by 0.010 eV (0.6%), and more held layers by 0.06 eV (3.7%), where the percentages are of those energies' mean size.", "method": "Plane-wave PAW DFT. rev-vdW-DF2 made the structures and vibrations, from starts that learned potentials proposed, and r²SCAN+rVV10, optB88-vdW and RPBE are single points on those structures. optB88-vdW is close kin to rev-vdW-DF2, so their agreement shows little, and RPBE has no dispersion, so it binds large fragments too weakly. A star marks what is adsorbed. Each fragment is alone in its cell on a clean face, where a film that grows is crowded and rough. Energies are electronic, with no zero-point energy unless they say so. The slab is Mo84, with its lowest 42 atoms held, in a cell of 1.20 nm² by 27.5 Å, with a dipole correction. Its k-mesh is 2×2 shifted for structures and 3×3 shifted for energies, which are extrapolated from a Gaussian smearing of 0.2 eV. Each energy had a search for lower electronic states. rev-vdW-DF2's also tested for a magnet, and the other methods have spin only where it found one. Free molecules and solids were relaxed in rev-vdW-DF2 too, in cells and meshes of their own, and each method has one cutoff for them and the slab. Atoms count as bonded within 1.22 times the sum of their covalent radii plus 0.1 Å, and hollows of different stacking aren't told apart. Wavenumbers are with the slab held still, so by the reduced mass the stretch of a bond to one of its atoms is too low, by up to about half where that atom is much the lighter.", "search": "The learned potential PET-MAD relaxed 112 starts, which were made by docking it at random sites. It then tried 96 changes to the lowest. Another learned potential relaxed 144 more starts. DFT relaxed 5 of the proposed structures.", "known_errors": ["Against 9 binding energies of H, O and small molecules on Ru, Rh and Ir, derived from measurements, the mean absolute error was 0.33 eV (29% of the mean size) in rev-vdW-DF2, 0.49 (43%) in r²SCAN+rVV10, 0.33 (29%) in optB88-vdW and 0.29 (25%) in RPBE. In rev-vdW-DF2, all of them were too strong. RPBE's error is mostly that of NH₃ and two alkanes, which it binds too weakly or not at all. In rev-vdW-DF2, 7 differences between them of over 0.2 eV (0.61 on average) were 25% off, and 100% had the right sign. So rev-vdW-DF2 missed our pass mark (0.2 eV and 25%, with differences under 50% off and 85% right in sign). Trends between faces are barely tested. No measured case had a halogen, a precursor or a large ligand, or was on Mo or a compound.", "A random 75 early fragments were searched again, about three times as hard and from another seed. In rev-vdW-DF2 that found a state over 0.1 eV lower (3% of a mean formation energy) in 6 of them, by at most 0.8 eV. The larger ones among them had had about 50 to 65 starts on PET-MAD, where later ones have 112."], "formation_energy_eV": {"reaction": "5 CH4(g) + 2 H2O(g) → acac* + 8.5 H2(g)", "rev-vdW-DF2": 2.27, "r²SCAN+rVV10": 2.63, "optB88-vdW": 2.15, "RPBE": 4.76, "range": "2.61 eV, 88% of their mean size (0.48 eV without RPBE)", "signs": "agree"}, "in_rev-vdW-DF2": {"bonded": "C to 2 Mo (×2); O to 2 Mo (×2); C to 1 Mo", "bonds_to_the_slab_Å": {"C5–Mo(s)": [2.36, 2.62], "O6–Mo(s)": [2.12, 2.19], "C7–Mo(s)": [2.31], "C9–Mo(s)": [2.36, 2.62], "O14–Mo(s)": [2.12, 2.19]}, "own_bonds_Å": {"C1–C5": 1.51, "C5–O6": 1.41, "C5–C7": 1.43, "C7–C9": 1.43, "C9–C10": 1.51, "C9–O14": 1.41}, "bader_charge_e": -1.66, "bader_charges_e": {"C1": 0.04, "C5": 0.29, "O6": -1.1, "C7": -0.17, "C9": 0.29, "C10": 0.04, "O14": -1.1}, "work_function_eV": {"clean": 4.27, "with_it": 3.93}, "d_band_centre_of_the_bonded_atoms_when_clean_eV": -0.14, "largest_move_of_a_slab_atom_Å": 0.19, "wavenumbers_cm-1": "87 116 119 152 163 193 210 233 294 309 347 400 424 477 506 521 576 753 819 822 933 977 983 1002 1049 1106 1281 1299 1348 1356 1391 1403 1414 1421 1457 2805 2901 2904 2959 2962 3003 3017", "poses_and_their_eV_above_it_on_the_structures_mesh": [["C to 2 Mo (×2); O to 2 Mo (×2); C to 1 Mo", 0.0], ["C to 1 Mo (×4); H to 1 Mo (×2); O to 2 Mo (×2)", 0.07], ["C to 1 Mo (×4); H to 1 Mo (×2); O to 2 Mo (×2)", 0.08], ["O to 1 Mo; C to 1 Mo (×2); O to 2 Mo", 0.18], ["C to 2 Mo (×2); O to 2 Mo (×2); C to 1 Mo", 0.34]], "structure_Å": "C1 0.00 0.00 2.81; H2 -0.54 -0.11 3.77; H3 0.92 0.56 3.00; H4 0.30 -1.00 2.46; C5 -0.88 0.68 1.79; O6 -1.91 -0.17 1.32; C7 -1.20 2.06 1.75; H8 -2.20 2.25 1.30; C9 -0.39 3.23 1.79; C10 0.68 3.54 2.81; H11 0.21 3.86 3.76; H12 1.32 2.67 3.02; H13 1.33 4.34 2.45; O14 -1.03 4.39 1.32; Mo(s) -1.14 -0.25 -0.65; Mo(s) 0.43 1.75 0.15; Mo(s) -3.66 0.25 0.07; Mo(s) -0.29 4.18 -0.65; Mo(s) -2.81 4.65 0.07"}, "run_times": ["a search for a fragment's poses with the learned potential PET-MAD (98 atoms): 858 s on 16 vCPUs (AMD EPYC).", "relaxations with a learned potential, and not DFT (98 atoms): 35 s on one shared H100.", "rev-vdW-DF2 relaxation of a slab, 6 runs (84 to 98 atoms): 71 to 411 s each on 16 vCPUs (AMD EPYC, Intel Xeon).", "rev-vdW-DF2 single point on a slab, with a search for lower electronic states, 4 runs (84 to 98 atoms): 73 to 1,604 s each on 16 vCPUs (AMD EPYC, Intel Xeon).", "r²SCAN+rVV10 single point on a slab, with a search for lower electronic states, 2 runs (84 to 98 atoms): 220 to 333 s each on 16 vCPUs (AMD EPYC).", "optB88-vdW single point on a slab, with a search for lower electronic states, 2 runs (84 to 98 atoms): 70 to 191 s each on 16 vCPUs (AMD EPYC, Intel Xeon).", "RPBE single point on a slab, with a search for lower electronic states, 2 runs (84 to 98 atoms): 76 to 80 s each on 16 vCPUs (AMD EPYC).", "rev-vdW-DF2 force constants of an adsorbate by finite differences in the DFT code, 3 runs (98 atoms): 1,017 to 1,103 s each on 16 vCPUs (AMD EPYC)."]}